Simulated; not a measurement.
{"formula": "Te2Se", "space_group": "P6_3mc", "property": "self-trapping of a carrier as a small polaron", "of": {"carrier": "electron"}, "method": {"name": "r²SCAN+rVV10 supercell at one k-point, searched from several distortions in PBEsol, with the carrier's self-interaction avoided by taking its energy from an orbital of the distorted, neutral cell and its forces from a run with a twentieth of it", "program": "VASP 6.6.1, with our DFT code for the permittivities", "known_error": "In 34 cases in oxides and halides, of which only three were free holes, it agreed with measurement on whether a carrier traps itself."}, "notes": ["A starting distortion around a single atom was calculated for Te, and for no other element.", "The values leave out spin–orbit coupling.", "The remaining notes are on the crystal's structure and ground state.", "Without spin–orbit coupling, a narrow gap in r²SCAN+rVV10 of a compound of Sb, Te, Hg or Tl can be too wide as well as too narrow.", "With spin–orbit coupling a gap in r²SCAN+rVV10 is usually too narrow, so it needn't be nearer the real one than the gap without."], "structure": {"cell": {"a": 4.07, "c": 12.738}, "sites": [["Te", "2a", 0, 0, 0], ["Te", "2b", "1/3", "2/3", 0.1472], ["Se", "2b", "1/3", "2/3", 0.7738]], "relaxed_in": "r²SCAN+rVV10", "starting_structure": "a calculated one from the Open Quantum Materials Database"}, "values": {"trapping_energy_eV": 0.0}, "ground_state": {"method": "r²SCAN+rVV10", "program": "our DFT code", "energy_above_hull_meV_per_atom": 56, "magnetic_order": "none"}, "notes_on_the_results": {"notes": ["The supercell has 48 atoms, and its images lie 10.8 Å apart. In that cell, at one mean-value k-point, away from Γ, VASP relaxed three starting distortions with PBEsol, in which none bound the electron, and then the likeliest of them with r²SCAN+rVV10. In r²SCAN+rVV10, at that k-point, the undistorted cell's lowest empty orbital is 86% on Te and 14% on Se, counting only what lies within spheres about the atoms, which would miss much of it if it is s-like.", "No self-trapped electron was found. From the likeliest starting structure it spread too far to count as localised in both functionals, even when the forces that it exerts on the atoms were artificially increased. So the trapping energy is given as 0. A large polaron, wider than the cell, isn't ruled out.", "The remaining notes are on the crystal's structure and ground state.", "The crystal's relaxation began in space group Cmc2_1 with 6 atoms in the primitive cell, and ended within 0.03 Å of the higher symmetry of space group P6_3mc.", "The crystal lies 56 meV per atom above another structure of this formula, one from our own calculations in space group C2, whose strongest bonds, judged by their lengths, form chains."]}, "run_times": {"this_property": ["Our DFT code, r²SCAN single point, 2 runs (6 atoms): 11 s (48 k-points) and 18 s (243 k-points) on 4 vCPUs (AMD EPYC).", "Our DFT code, r²SCAN single point with band energies, 4 runs (6 atoms, 128 k-points): from 14 s (bands at 10 k-points) to 35 s (bands at 147 k-points) on 4 vCPUs (AMD EPYC), summing to 93 s.", "Our DFT code, r²SCAN DFPT Γ-point phonons, permittivity and Born charges with their ground state (6 atoms, 243 k-points, 784-point k-mesh for the density and further k-points of its own for the field's response): 1.7 min on 16 vCPUs (AMD EPYC)."]}}